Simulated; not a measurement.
{"formula": "Ti2RhPdAl2", "space_group": "P-6m2", "property": "relaxed structure and formation energy", "method": {"name": "r²SCAN", "program": "dft", "known_error": "On alloys and other crystals with few anions or none in our tests, it missed measured formation enthalpies by 0.05 eV per atom and volumes by 1.5% on average. Its competing phases and elements may have used one too. Put on one zero, their energies agreed within 0.13 meV per atom in nine of ten, but about one magnetic run in fifty ended in another state."}, "notes": ["A learned potential took the relaxation's first steps, and DFT finished it. No distortion of lower symmetry was looked for, except any that an order of spins or orbitals brings, so the crystal may be unstable against one.", "The hull is built from a list of measured and predicted phases of these elements, in the same method. Most of those were relaxed by a learned potential and then loosely by DFT, which in a few left the potential's cell as it was.", "In our tests the cohesive energies of 22 transition metals missed by 0.4 eV per atom on average, and a compound carries its elements' errors in proportion.", "The states at the Fermi level are averaged over about 0.1 eV.", "A label such as Al1 counts that element's sites, in the structure's order.", "The formation energy is relative to ω-Ti (lower in r²SCAN than its usual form), fcc Rh, fcc Pd (ferromagnetic in r²SCAN, unlike the real metal; the moments lower that metal by about 10 meV per Pd atom) and fcc Al.", "Our list of phases has no other structure of this formula, so none was compared."], "caution": "Some of these results are doubtful; see the notes after them.", "structure": {"cell": {"a": 4.439, "c": 5.243}, "sites": [["Ti", "2g", 0, 0, 0.24], ["Rh", "1c", "1/3", "2/3", 0], ["Pd", "1f", "2/3", "1/3", 0.5], ["Al", "1d", "1/3", "2/3", 0.5], ["Al", "1e", "2/3", "1/3", 0]], "relaxed_in": "r²SCAN", "before_relaxation": {"source": "a calculated one from the Open Quantum Materials Database", "space_group": "P-6m2", "cell": {"a": 4.472, "c": 5.214}, "sites": [["Ti", "2g", 0, 0, 0.2407], ["Rh", "1c", "1/3", "2/3", 0], ["Pd", "1f", "2/3", "1/3", 0.5], ["Al", "1d", "1/3", "2/3", 0.5], ["Al", "1e", "2/3", "1/3", 0]]}}, "values": {"formation_energy_eV_per_atom": -0.765, "energy_above_hull_meV_per_atom": 41, "cohesive_energy_eV_per_atom": 5.11, "band_gap_eV": 0.0, "states_at_fermi_level_per_eV_per_atom": 0.57, "unenhanced_sommerfeld_coefficient_mJ_per_K2_per_mol_of_atoms": 1.35, "density_g_per_cm3": 6.66, "volume_Å3_per_atom": 14.91, "magnetic_order": "antiferromagnetic", "kind_of_order_is_decided_in_this_method": false, "net_moment_μB_per_formula_unit": 0.0, "dimensions_of_bonding": 3, "is_polar": false, "nearest_neighbours_Å": {"Ti–Ti": 2.52, "Pd–Al": 2.56, "Rh–Al": 2.56}, "neighbours": {"Ti": "2 Ti at 2.52 and 2.73 Å, 3 Rh at 2.86 Å, 6 Al (3 at 2.86 and 3 at 2.90 Å) and 3 Pd at 2.90 Å", "Rh": "5 Al (3 at 2.56 and 2 at 2.62 Å) and 6 Ti at 2.86 Å", "Pd": "5 Al (3 at 2.56 and 2 at 2.62 Å) and 6 Ti at 2.90 Å", "Al1": "3 Pd at 2.56 Å, 2 Rh at 2.62 Å and 6 Ti at 2.90 Å", "Al2": "3 Rh at 2.56 Å, 2 Pd at 2.62 Å and 6 Ti at 2.86 Å"}, "shortest_distances_of_other_pairs_Å": {"Rh–Pd": 3.67, "Al–Al": 3.67}, "lowest_mixture_of_other_formulas": [{"formula": "Ti13Rh8Al9", "space_group": "R3m", "share_of_atoms": 0.625, "formation_energy_eV_per_atom": -0.801, "structure_is_by_analogy": true}, {"formula": "PdAl", "space_group": "P2_13", "share_of_atoms": 0.167, "formation_energy_eV_per_atom": -0.926, "structure_is_from": "the Materials Project"}, {"formula": "TiPdAl", "space_group": "P6_3/mmc", "share_of_atoms": 0.125, "formation_energy_eV_per_atom": -0.691, "structure_is_by_analogy": true}, {"formula": "Pd2TiAl", "space_group": "Fm-3m", "share_of_atoms": 0.083, "formation_energy_eV_per_atom": -0.774, "structure_is_from": "the Materials Project"}], "energy_above_that_mixture_meV_per_atom": 41}, "notes_on_the_results": {"notes": ["The magnetic order is undecided, since the lowest states are too close to rank with confidence. Only some starts reach its moments, and DFT often gives such a metal moments that the real one lacks, so this one's may not be real."]}, "run_times": {"relaxation_and_ground_state": ["The learned potential PET-MAD, first guess at the structure, which DFT may not use (6 atoms): 13 s on 4 vCPUs (AMD EPYC).", "r²SCAN single point, 12 runs: from 7 s (6 atoms, 448 k-points, light settings) to 48 s (12 atoms, 224 k-points, spin-polarised, light settings) on 4 vCPUs (AMD EPYC), summing to 3.5 min.", "r²SCAN single point, 3 runs (12 atoms, spin-polarised): from 15 s (256 k-points, light settings) to 20 s (605 k-points) on 16 vCPUs, summing to 52 s.", "r²SCAN relaxation, 3 runs (spin-polarised): from 13 s (6 atoms, 567 k-points, 6 steps) to 32 s (12 atoms, 605 k-points, 5 steps) on 16 vCPUs (AMD EPYC), summing to 62 s.", "r²SCAN single point with band energies (12 atoms, 605 k-points, bands at 128 k-points, spin-polarised): 41 s on 16 vCPUs (AMD EPYC).", "Together these used 56 vCPU-minutes."]}}